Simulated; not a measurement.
{"formula": "MgCo2(PO4)2", "space_group": "P2_1/c", "property": "surface energy and band edges", "of": {"face": "(0 1 0)", "termination": "CoO (out of CoO2), with PO at 1.38 Å, O (out of CoO2) at 1.85 Å and O at 2.34 Å beneath it as cut"}, "method": {"name": "r²SCAN+U (U = 2.3 eV on Co) on a slab", "program": "dft", "known_error": "Magnets with a gap are untested, and on ten faces of other crystals ionisation energies were on average 0.8 eV too low in r²SCAN and 0.4 eV off in HSE06, and up to 1.7 and 1.1 too low. No slab in those tests had a U."}, "notes": ["The slab was started in the crystal's magnetic order, and no other was tried at the face.", "The band edges are the crystal's own, and leave out the face's states in the gap.", "The moments are sizes, for each element's outermost atoms, however deep those lie. Each is within a sphere whose radius is about 0.4 of its atom's shortest bond, so a change in that bond at the face changes the value by that alone.", "The cut isn't flat, but goes round some atoms.", "The cut breaks 10.4 Co–O (1.98 to 2.02 Å) and 5.2 Mg–O (2.16 Å) bonds per nm², for the two new faces together.", "The slab is bare and stoichiometric. A learned potential (PET-OMat) chose its cut and starting positions, from which r²SCAN+U relaxed it, with its middle held. A reconstruction may have been missed.", "The remaining notes are on the crystal's structure and ground state.", "In our tests on oxides, the gap in r²SCAN with a U missed measured ones by 0.5 eV on average, and was about as often too wide as too narrow.", "r²SCAN+U can choose the wrong magnetic order, or give one to a crystal that really has none."], "caution": "Some of these results are doubtful; see the notes after them.", "values": {"surface_energy_J_per_m2": 1.19, "ionisation_energy_eV": 4.86, "electron_affinity_eV": 1.04, "gap_at_face_eV": 1.7, "empty_surface_states_below_conduction_bottom_eV": 2.11, "tensile_surface_stress_averaged_over_directions_N_per_m": 0.0, "outer_atoms_move_out_from_slab_middle_A": {"Co": -0.33, "O": -0.01}, "moment_within_spheres_of_topmost_atoms_μB": {"Co": 2.39}, "their_moment_within_spheres_in_the_crystal_μB": {"Co": 2.56}}, "structure": {"cell": {"a": 5.08, "b": 8.299, "c": 8.801, "beta": 120.46}, "sites": [["Mg", "2a", 0, 0, 0], ["Co", "4e", 0.0242, 0.1405, 0.6163], ["P", "4e", 0.3394, 0.6941, 0.3012], ["O", "4e", 0.1909, 0.6369, 0.7415], ["O", "4e", 0.196, 0.5791, 0.141], ["O", "4e", 0.2608, 0.6388, 0.4394], ["O", "4e", 0.3139, 0.1948, 0.1221]], "relaxed_in": "r²SCAN+U (U = 2.3 eV on Co)", "starting_structure": "a calculated one from the Materials Project", "slab": {"atoms": 156, "thickness_A": 24.9, "surface_cell": {"a": 8.8, "b": 9.49, "gamma": 112.6}}}, "ground_state": {"method": "r²SCAN+U", "program": "dft", "energy_above_hull_meV_per_atom": 0, "magnetic_order": "antiferromagnetic"}, "notes_on_the_results": {"notes": ["A calculation of the band edges in HSE06 failed.", "In the slab's middle, the orbitals that have a U started from the crystal's own filling. Near its faces they went on from a thinner slab's, which had started from that too. The free atoms were slightly shaken. Some or all of the outer Co ions ended in another filling than the crystal's. The outer ions' other fillings weren't searched, and one may lie lower.", "Another cut of this face gives 0.98 J/m²."]}, "run_times": {"this_property": ["The learned potential PET-OMat, first guess at the structure, which DFT may not use (52 atoms): 12 s on 4 vCPUs (AMD EPYC).", "The learned potential PET-OMat, screening and relaxations of candidate slabs, 6 runs: from 9 s (at most 96 atoms) to 20 min (at most 200 atoms, 11 faces) on 16 vCPUs (AMD EPYC), summing to 30 min.", "r²SCAN+U relaxation in a fixed cell, 11 runs (spin-polarised): from 1.9 min (52 atoms, 24 k-points, 5 steps) to 19 min (156 atoms, 4 k-points, cell with vacuum, 7 steps) on 16 vCPUs, summing to 76 min.", "r²SCAN+U single point, 15 runs (spin-polarised): from 12 s (52 atoms, 3×3×3 k-mesh) to 8.5 min (156 atoms, 9 k-points, cell with vacuum) on 16 vCPUs, summing to 42 min.", "r²SCAN+U single point with band energies, 6 runs (spin-polarised): from 19 s (52 atoms, 18 k-points, bands at 1 k-point) to 18 min (156 atoms, 9 k-points, bands at 17 k-points, cell with vacuum) on 16 vCPUs (Intel Xeon), summing to 58 min.", "HSE06 single point (52 atoms, 12 k-points, spin-polarised): 2.1 min on 16 vCPUs (Intel Xeon).", "HSE06 single point (104 atoms, 2 k-points, spin-polarised, cell with vacuum): 4.3 h on 32 vCPUs (Intel Xeon).", "HSE06 single point, unfinished, 2 runs (104 atoms, 4 k-points, spin-polarised, cell with vacuum): 13 to 20 h each on 32 vCPUs (Intel Xeon).", "HSE06 single point, with its SCF unconverged, 2 runs (104 atoms, 4 k-points, spin-polarised, cell with vacuum): 43 to 68 min each on 32 vCPUs (Intel Xeon).", "Together these used 1294 vCPU-hours.", "These runs were for 4 cuts of its faces together."]}}